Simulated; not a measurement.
{"formula": "Ca2CuZn4Ga3", "space_group": "P-4m2", "property": "electric field gradients and quadrupole couplings", "method": {"name": "r²SCAN", "program": "dft", "known_error": "In our tests on 74 crystals, 83 quadrupole couplings of various elements lay typically 10% from the measured ones, and within 25% four times in five, though small ones can be far off."}, "notes": ["The gradients are for atoms at rest. Vzz is the tensor's principal value of largest size. A coupling is the size of eQVzz/h, for the isotope's tabulated quadrupole moment Q (Stone, IAEA, INDC(NDS)-0833, 2021). A site's number counts its element's sites in the structure's order."], "caution": "Some of these results are doubtful; see the notes after them.", "values": {"sites": {"Ca": {"Vzz_1e21_V_per_m2": 0.98, "asymmetry": 0.47, "isotope": "43Ca", "quadrupole_coupling_size_MHz": 0.971, "highest_NQR_line_MHz": 0.203}, "Cu": {"Vzz_1e21_V_per_m2": 0.64, "asymmetry": 0.0, "Vzz_axis": "along c", "isotope": "63Cu", "quadrupole_coupling_size_MHz": 3.42, "highest_NQR_line_MHz": 1.71}, "Zn1": {"Vzz_1e21_V_per_m2": -1.64, "asymmetry": 0.0, "isotope": "67Zn", "quadrupole_coupling_size_MHz": 4.83, "highest_NQR_line_MHz": 1.45}, "Zn2": {"Vzz_1e21_V_per_m2": -1.24, "asymmetry": 0.0, "isotope": "67Zn", "quadrupole_coupling_size_MHz": 3.65, "highest_NQR_line_MHz": 1.1}, "Zn3": {"Vzz_1e21_V_per_m2": 1.11, "asymmetry": 0.24, "isotope": "67Zn", "quadrupole_coupling_size_MHz": 3.26, "highest_NQR_line_MHz": 0.967}, "Ga1": {"Vzz_1e21_V_per_m2": -1.72, "asymmetry": 0.0, "isotope": "69Ga", "quadrupole_coupling_size_MHz": 7.13, "highest_NQR_line_MHz": 3.56}, "Ga2": {"Vzz_1e21_V_per_m2": null}}}, "structure": {"cell": {"a": 4.159, "c": 10.627}, "sites": [["Ca", "2g", 0, 0.5, 0.2459], ["Cu", "1a", 0, 0, 0], ["Zn", "1c", 0.5, 0.5, 0.5], ["Zn", "1d", 0, 0, 0.5], ["Zn", "2g", 0, 0.5, 0.8709], ["Ga", "1b", 0.5, 0.5, 0], ["Ga", "2g", 0, 0.5, 0.6383]], "relaxed_in": "r²SCAN", "starting_structure": "a calculated one from the Alexandria database"}, "ground_state": {"method": "r²SCAN", "program": "dft", "energy_above_hull_meV_per_atom": 57, "magnetic_order": "none"}, "notes_on_the_results": {"notes": ["In 10²¹ V/m², Vzz comes out as +0.25 (asymmetry 0.12) at Ga2. That isn't given as a value, since it changes much with the k-points.", "At Cu, a coarser mesh of k-points changes the gradient by 21%.", "By Löwdin's projections, Cu's d orbitals hold 9.77 electrons, and dxy + dx²−y² − (dxz + dyz)/2 − dz² is −0.01, with z along the axis of Vzz. These counts move charge from anions to cations, so they compare only between sites with like neighbours, and to about 0.03 electron. A positive imbalance makes Vzz more positive, but uneven p orbitals, which aren't counted, often outweigh it.", "At Ca, Zn1, Zn2, Zn3 and Ga1, a coarser mesh of k-points may change the gradient by up to a quarter, or by 0.04 × 10²¹ V/m² where it is small."]}, "run_times": {"this_property": ["r²SCAN single point with electric field gradients (10 atoms, 2,250 k-points): 33 s on 16 vCPUs (AMD EPYC).", "r²SCAN single point with electric field gradients (10 atoms, 968 k-points): 52 s on 4 vCPUs (AMD EPYC).", "r²SCAN single point (10 atoms, 486 k-points): 41 s on 4 vCPUs (AMD EPYC).", "Together these used 15 vCPU-minutes."]}}